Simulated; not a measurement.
{"formula": "Ba2MnTiSe6", "space_group": "P-3m1", "property": "lattice thermal conductivity", "of": {"temperature_K": 300}, "method": {"name": "harmonic phonons by finite displacements in r²SCAN+rVV10", "program": "Our DFT code for the forces and phonopy 4.13 for the interpolation, with our own scripts for the force constants and sums", "known_error": "In our tests of r²SCAN, 11 of 136 crystals with a measured structure had an imaginary mode, and in 7 crystals whose lowest mode was at 20i to 73i cm⁻¹, VASP's lay within 9 cm⁻¹ of it."}, "notes": ["Its magnetic state has less symmetry than its space group, as has any distortion that comes with it, which can split modes, and where it makes two kinds of one named point, the softer is listed.", "The electrons are smeared by 0.15 eV, which weakens any anomaly that comes from the Fermi surface.", "The k-points can move a metal's low modes far: in our tests a denser mesh raised one by half in one metal, and made a large imaginary one real in another.", "The remaining notes are on the crystal's structure and ground state.", "r²SCAN+rVV10 can give a metal moments that are too large, or that the real one lacks, and can choose the wrong order."], "caution": "The crystal's structure or ground state is in some doubt; see the notes after the results.", "values": {"conductivity_W_per_m_K": null}, "structure": {"cell": {"a": 6.996, "c": 5.996}, "sites": [["Ba", "2d", "1/3", "2/3", 0.2339], ["Mn", "1a", 0, 0, 0], ["Ti", "1b", 0, 0, 0.5], ["Se", "6i", 0.1669, 0.8331, 0.758]], "relaxed_in": "r²SCAN+rVV10", "starting_structure": "a calculated one, made by putting other elements into a structure from the Materials Project or the Crystallography Open Database and relaxing it with the learned potential PET-OMat"}, "ground_state": {"method": "r²SCAN+rVV10", "program": "our DFT code", "energy_above_hull_meV_per_atom": 33, "magnetic_order": "antiferromagnetic"}, "notes_on_the_results": {"notes": ["No conductivity was calculated, since the Boltzmann equation needs every phonon to be real.", "There are imaginary modes at 2 of the 6 wavevectors that were calculated. The lowest calculated mode is 24i cm⁻¹ at M. It has 84% of its kinetic energy on Se, and moves the atoms mostly along c. Se moves furthest. So in r²SCAN the crystal would distort at 0 K, but that functional can invent such a mode in a magnetic metal. In our test it gave a stable ferromagnet (hcp Co) a mode of about 250i cm⁻¹ in two codes, where PBEsol has a real one at 266 cm⁻¹.", "The remaining notes are on the crystal's structure and ground state.", "A non-collinear magnetic order, of which none was calculated, is likely to be lower.", "The ground state's bands, in r²SCAN+rVV10, touch or overlap only slightly, and that functional can close a real gap."]}, "run_times": {"this_property": ["Our DFT code, r²SCAN+rVV10 single point, 115 runs (spin-polarised): from 41 s (20 atoms, 128 k-points) to 5.2 min (40 atoms, 180 k-points) on 16 vCPUs (AMD EPYC), summing to 4.5 h.", "phonopy, phonon spectrum and thermal properties from given force constants (10 atoms): 2 s on 4 vCPUs (AMD EPYC).", "phonopy, phonon density of states from given force constants (10 atoms): 1 s on 4 vCPUs (AMD EPYC).", "Together these used 72 vCPU-hours."]}}